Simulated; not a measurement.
{"formula": "EuPd2In7", "space_group": "I4/mmm", "property": "relaxed structure and formation energy", "method": {"name": "r²SCAN", "program": "dft", "known_error": "On alloys and other crystals with few anions or none in our tests, it missed measured formation enthalpies by 0.05 eV per atom and volumes by 1.5% on average. Its competing phases and elements may have used any of our builds. Put on one zero, their energies agreed within 0.13 meV per atom in nine of ten, but about one magnetic run in fifty ended in another state."}, "notes": ["A learned potential took the relaxation's first steps, and DFT finished it. No distortion of lower symmetry was looked for, except any that an order of spins or orbitals brings, so the crystal may be unstable against one.", "The hull is built from a list of measured and predicted phases of these elements, in the same method. Most of those were relaxed by a learned potential and then loosely by DFT, which in a few left the potential's cell as it was.", "In our tests the cohesive energies of 22 transition metals missed by 0.4 eV per atom on average, and a compound carries its elements' errors in proportion.", "The states at the Fermi level are averaged over about 0.1 eV.", "A label such as In1 counts that element's sites, in the structure's order.", "Our list of phases has no other structure of this formula, so none was compared.", "r²SCAN puts Eu's filled 4f levels too high, which narrows the gap of a compound of divalent Eu or closes it, and its volume can be 5% too small.", "r²SCAN can choose the wrong magnetic order in a metal."], "structure": {"cell": {"a": 4.632, "c": 21.783}, "sites": [["Eu", "2a", 0, 0, 0], ["Pd", "4e", 0, 0, 0.1742], ["In", "2b", 0, 0, 0.5], ["In", "4d", 0, 0.5, 0.25], ["In", "8g", 0, 0.5, 0.1073]], "relaxed_in": "r²SCAN", "before_relaxation": {"source": "a calculated one, made by putting other elements into a structure from the Materials Project or the Crystallography Open Database and relaxing it with the learned potential PET-OMat", "space_group": "I4/mmm", "cell": {"a": 4.699, "c": 21.767}, "sites": [["Eu", "2a", 0, 0, 0], ["Pd", "4e", 0, 0, 0.1748], ["In", "2b", 0, 0, 0.5], ["In", "4d", 0, 0.5, 0.25], ["In", "8g", 0, 0.5, 0.1064]]}}, "values": {"formation_energy_eV_per_atom": -0.504, "energy_above_hull_meV_per_atom": 7, "cohesive_energy_eV_per_atom": 3.22, "band_gap_eV": 0.0, "states_at_fermi_level_per_eV_per_atom": 0.35, "unenhanced_sommerfeld_coefficient_mJ_per_K2_per_mol_of_atoms": 0.83, "density_g_per_cm3": 8.3, "volume_Å3_per_atom": 23.37, "magnetic_order": "antiferromagnetic", "kind_of_order_is_decided_in_this_method": true, "net_moment_μB_per_formula_unit": 0.0, "dimensions_of_bonding": 3, "is_polar": false, "nearest_neighbours_Å": {"Pd–In": 2.74, "Eu–In": 3.28}, "neighbours": {"Eu": "12 In (4 at 3.28 and 8 at 3.29 Å) [cuboctahedron]", "Pd": "8 In (4 at 2.74 and 4 at 2.84 Å) [cube]", "In1": "4 Eu at 3.28 Å and 8 In at 3.29 Å [cuboctahedron]", "In2": "4 Pd at 2.84 Å and 6 In (2 at 3.11 and 4 at 3.28 Å)", "In3": "2 Pd at 2.74 Å (116° apart), 7 In (1 at 3.11, 4 at 3.28 and 2 at 3.29 Å) and 2 Eu at 3.29 Å"}, "shortest_distances_of_other_pairs_Å": {"Eu–Pd": 3.8}, "lowest_mixture_of_other_formulas": [{"formula": "EuPdIn5", "space_group": "P4/mmm", "share_of_atoms": 0.467, "formation_energy_eV_per_atom": -0.519, "structure_is_by_analogy": true}, {"formula": "Pd3In7", "space_group": "Im-3m", "share_of_atoms": 0.333, "formation_energy_eV_per_atom": -0.458, "structure_is_from": "the Materials Project"}, {"formula": "EuPdIn4", "space_group": "Cmcm", "share_of_atoms": 0.2, "formation_energy_eV_per_atom": -0.579, "structure_is_from": "the Materials Project"}], "energy_above_that_mixture_meV_per_atom": 7}, "notes_on_the_results": {"notes": ["The formation energy is relative to distorted bcc Eu (antiferromagnetic in r²SCAN), fcc Pd (ferromagnetic in r²SCAN, unlike the real metal; the moments lower that metal by about 10 meV per Pd atom) and tetragonal In."]}, "run_times": {"relaxation_and_ground_state": ["The learned potential PET-OMat, first guess at the structure, which DFT may not use (10 atoms): 8 s on 4 vCPUs (AMD EPYC).", "r²SCAN single point, 4 runs (spin-polarised): from 7 s (10 atoms, 75 k-points) to 15 s (20 atoms, 64 k-points, light settings) on 4 vCPUs (AMD EPYC), summing to 40 s.", "r²SCAN single point, 4 runs (spin-polarised): from 8 s (20 atoms, 64 k-points, light settings) to 42 s (20 atoms, 256 k-points) on 16 vCPUs, summing to 80 s.", "r²SCAN relaxation, 3 runs (spin-polarised): from 16 s (10 atoms, 243 k-points, 5 steps) to 72 s (20 atoms, 256 k-points, 4 steps) on 16 vCPUs (Intel Xeon), summing to 1.9 min.", "r²SCAN single point with band energies (20 atoms, 256 k-points, bands at 118 k-points, spin-polarised): 5.9 min on 16 vCPUs (Intel Xeon).", "Together these used 2.5 vCPU-hours."]}}